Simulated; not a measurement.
{"formula": "CuScHfSe4", "space_group": "Imma", "property": "Seebeck coefficient against doping and temperature", "of": {"carriers": "holes"}, "method": {"name": "Boltzmann equation at a constant relaxation time, on HSE06's bands with spin–orbit coupling, as our own script fitted them to its levels and r²SCAN's", "program": "The DFT code and BoltzTraP2 26.3.1", "known_error": "In our tests on five undoped semimetals at 300 K, it had the wrong sign in two, and missed the measured coefficients by 8 to 79 μV/K, while it gave another, Fe₂VAl, a false gap of about 1 eV. In later tests with the DFT code on ScAs and WSi₂, whose bands overlap by over 1 eV, it had the right signs, and missed their small coefficients by up to 7 μV/K. In our tests on 16 doped crystals with gaps under 1 eV in r²SCAN, it missed 66 measured coefficients by 20 μV/K in the median, and nine in ten by under 70."}, "notes": ["BoltzTraP2 interpolated the bands from 131 k-points that symmetry leaves distinct, and misses further points near the edges by about 2 meV.", "The undoped values hang on the gap, and the coefficient above all on the assumption that electrons and holes have the same relaxation time. At 300 K they hold only for a perfect crystal, since a real one's defects can outnumber so few carriers.", "Each mass is that of one parabolic band with as many holes and the same conductivity or Seebeck coefficient. Those are of the holes alone, and count the undoped crystal's own among them.", "The values without an axis are for grains of all orientations side by side.", "While one sign of carrier conducts, the coefficient depends on how the relaxation time changes with energy, and not on its length. The second set of values has scattering in proportion to the density of states, which in doped crystals missed measurements by more, nearly always falling short, and sometimes had the wrong sign.", "Doping only moves the Fermi level in the static crystal's bands, which is crude at 10²¹ per cm³. Phonon drag and polarons are left out, and whether the crystal can be so doped or so heated isn't calculated.", "The remaining notes are on the crystal's structure and ground state.", "r²SCAN puts Cu's and Ag's filled d levels too high, so such a compound's gap is typically 0.6 to 1.1 eV too narrow, and can close."], "caution": "Some of these results are doubtful; see the notes after them.", "values": {"net_doping_per_cm3": [1e+18, 1e+19, 1e+20, 1e+21], "seebeck_coefficient_microvolt_per_K": {"300 K": [412, 226, 94, 30], "600 K": [459, 335, 164, 60], "900 K": [60, 350, 217, 90]}, "seebeck_coefficient_with_scattering_by_density_of_states_microvolt_per_K": {"300 K": [336, 152, 49, 3], "600 K": [279, 251, 98, 13], "900 K": [-167, 192, 140, 27]}, "seebeck_coefficient_by_axis_microvolt_per_K": {"a": {"300 K": [399, 214, 90, 29], "600 K": [457, 326, 159, 60], "900 K": [58, 345, 213, 90]}, "b": {"300 K": [422, 237, 96, 30], "600 K": [450, 341, 166, 61], "900 K": [17, 344, 219, 90]}, "c": {"300 K": [420, 232, 96, 29], "600 K": [471, 339, 165, 60], "900 K": [113, 360, 218, 89]}}, "conductivity_over_relaxation_time_1e18_per_ohm_m_s": {"300 K": [0.065, 0.63, 5.3, 38], "600 K": [0.061, 0.55, 5.0, 38], "900 K": [0.24, 0.54, 4.7, 37]}, "conductivity_over_relaxation_time_by_axis_1e18_per_ohm_m_s": {"a": {"300 K": [0.079, 0.73, 5.6, 39], "600 K": [0.067, 0.6, 5.3, 38], "900 K": [0.25, 0.57, 4.9, 38]}, "b": {"300 K": [0.056, 0.55, 5.1, 37], "600 K": [0.057, 0.51, 4.8, 37], "900 K": [0.25, 0.52, 4.5, 36]}, "c": {"300 K": [0.061, 0.6, 5.3, 39], "600 K": [0.06, 0.54, 5.1, 38], "900 K": [0.22, 0.54, 4.7, 38]}}, "undoped_seebeck_coefficient_microvolt_per_K": {"300 K": -153, "600 K": -72, "900 K": -39}, "undoped_seebeck_coefficient_with_scattering_by_density_of_states_microvolt_per_K": {"300 K": -514, "600 K": -301, "900 K": -213}, "undoped_seebeck_coefficient_by_axis_microvolt_per_K": {"a": {"300 K": -44, "600 K": -45, "900 K": -43}, "b": {"300 K": -289, "600 K": -134, "900 K": -81}, "c": {"300 K": -123, "600 K": -28, "900 K": 14}}, "undoped_conductivity_over_relaxation_time_1e18_per_ohm_m_s": {"300 K": 0.0001, "600 K": 0.029, "900 K": 0.24}, "undoped_conductivity_over_relaxation_time_by_axis_1e18_per_ohm_m_s": {"a": {"300 K": 0.00011, "600 K": 0.029, "900 K": 0.25}, "b": {"300 K": 0.00011, "600 K": 0.03, "900 K": 0.26}, "c": {"300 K": 9.4e-05, "600 K": 0.026, "900 K": 0.22}}, "undoped_carriers_of_each_sign_per_cm3": {"300 K": 630000000000000.0, "600 K": 2e+17, "900 K": 2e+18}, "fermi_level_below_the_valence_band_top_eV": {"300 K": [-0.06, 0.01, 0.12, 0.41], "600 K": [-0.18, -0.06, 0.09, 0.4], "900 K": [-0.26, -0.15, 0.05, 0.38]}, "conductivity_mass_in_electron_masses": {"300 K": [0.43, 0.45, 0.53, 0.74], "600 K": [0.51, 0.51, 0.56, 0.74], "900 K": [0.57, 0.57, 0.6, 0.76]}, "seebeck_mass_in_electron_masses": {"300 K": [0.53, 0.56, 0.72, 0.99], "600 K": [0.66, 0.67, 0.75, 1.0], "900 K": [0.75, 0.76, 0.8, 1.1]}, "highest_power_factor_over_relaxation_time_1e10_W_per_m_K2_s": {"300 K": 4.7, "600 K": 14, "900 K": 30}, "doping_at_that_power_factor_per_cm3": {"300 K": 1e+20, "600 K": 2e+20, "900 K": 1e+21}, "seebeck_coefficient_at_that_power_factor_microvolt_per_K": {"300 K": 96, "600 K": 120, "900 K": 90}, "with_a_coefficient_of_at_least_100_microvolt_per_K": {"highest_power_factor_over_relaxation_time_1e10_W_per_m_K2_s": {"300 K": 4.7, "900 K": 29}, "doping_at_that_power_factor_per_cm3": {"300 K": 9e+19, "900 K": 7e+20}, "seebeck_coefficient_at_that_power_factor_microvolt_per_K": {"300 K": 101, "900 K": 101}}, "gap_of_these_bands_eV": 0.47}, "structure": {"cell": {"a": 7.692, "b": 7.707, "c": 10.906}, "sites": [["Cu", "4e", 0, 0.25, 0.6198], ["Sc", "4a", 0, 0, 0], ["Hf", "4c", 0.25, 0.25, 0.25], ["Se", "8h", 0, 0.0066, 0.2494], ["Se", "8i", 0.2443, 0.25, 0.0062]], "relaxed_in": "r²SCAN", "starting_structure": "a calculated one from the Alexandria database"}, "ground_state": {"method": "r²SCAN", "program": "dft", "energy_above_hull_meV_per_atom": 0, "magnetic_order": "none"}, "notes_on_the_results": {"notes": ["The bands are r²SCAN's, corrected by a fit to HSE06's own levels at 48 k-points. Near the edges the fit misses a point that is left out of it by about 13 meV, on average.", "The bands have a gap of 0.47 eV, against a gap of 0.02 eV in r²SCAN with spin–orbit coupling.", "Within 0.3 eV of their top, the valence bands have maxima at Γ (one valley) and at Γ (one valley, 0.03 eV lower).", "If the real crystal has a gap, even HSE06 may leave it too narrow or closed, since the structure was relaxed without one, which can move the bonds that set it.", "The undoped crystal's own electrons and holes change the coefficient by 10 μV/K or more up to 10¹⁸ per cm³ at 600 K and up to 10¹⁹ at 900 K, and the second set's often at heavier doping and lower temperature too. Those values hang on the gap, and on giving electrons and holes the same relaxation time.", "The highest power factor is sought among the dopings of 10¹⁷ to 10²¹ per cm³ that give the coefficient the carriers' own sign, and leave the Fermi level within 0.5 eV of the gap. At 900 K it is still rising at one of those limits. At 300 and 900 K its coefficient is under 100 μV/K in size, so the carriers' own conduction of heat would leave a poor thermoelectric."]}, "run_times": {"this_property": ["r²SCAN+SOC single point with band energies, 7 runs (14 atoms, 192 k-points): from 41 s (bands at 10 k-points) to 95 s (bands at 46 k-points) on 16 vCPUs (Intel Xeon), summing to 8.0 min.", "Gaussian-process model of a hybrid's correction to the bands, 4 runs: 1 to 2 s each on 4 vCPUs (AMD EPYC), summing to 6 s.", "HSE06+SOC single point with band energies, 7 runs (14 atoms, 16 k-points, bands at 6 k-points, light settings): 95 s to 2.6 min each on 32 vCPUs (Intel Xeon), summing to 14 min.", "BoltzTraP2, band interpolation and Boltzmann transport (14 atoms, 6 bands, 131 irreducible k-points): 6 s on 4 vCPUs (AMD EPYC).", "BoltzTraP2, band interpolation and search for valleys (14 atoms, 6 bands, 131 irreducible k-points): 6 s on 4 vCPUs (AMD EPYC).", "Together these used 9.5 vCPU-hours."]}}